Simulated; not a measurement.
{"formula": "AgAuIn2S4", "space_group": "I-42m", "property": "piezoelectric response", "method": {"name": "r²SCAN+rVV10, from the Berry phases and stresses of strained cells, the Born charges and the vibrations at Γ, at 0 K, with the response to a field in r²SCAN", "program": "dft", "known_error": "In our tests of r²SCAN on three crystals like wurtzite, d₃₃ was 2 to 20% from the measured one, and a soft crystal's coefficients, or those whose electrons' and atoms' parts largely cancel, can be much further off."}, "notes": ["The values leave out spin–orbit coupling.", "The remaining notes are on the crystal's structure and ground state.", "The ground state's two gaps alone don't show whether spin–orbit coupling has inverted the bands.", "r²SCAN+rVV10 puts Cu's and Ag's filled d levels too high, so such a compound's gap is typically 0.6 to 1.1 eV too narrow, and can close."], "structure": {"cell": {"a": 5.677, "c": 11.906}, "sites": [["Ag", "2a", 0, 0, 0], ["Au", "2b", 0, 0, 0.5], ["In", "4d", 0, 0.5, 0.25], ["S", "8i", 0.2477, 0.2477, 0.3729]], "relaxed_in": "r²SCAN+rVV10", "starting_structure": "a calculated one from the Alexandria database"}, "values": {"largest_longitudinal_e_C_per_m2": null, "largest_longitudinal_d_pC_per_N": null, "largest_shear_d_pC_per_N": null, "size_of_hydrostatic_d_pC_per_N": null, "largest_longitudinal_g_mV_m_per_N": null, "largest_thickness_coupling_k2_percent": null, "largest_shear_thickness_coupling_k2_percent": null, "largest_clamped_film_e31f_C_per_m2": null, "largest_harvesting_figure_GPa": null, "e_C_per_m2": null, "d_pC_per_N": null}, "ground_state": {"method": "r²SCAN+rVV10", "program": "dft", "energy_above_hull_meV_per_atom": 94, "magnetic_order": "none"}, "notes_on_the_results": {"notes": ["No reliable coefficients were found. A vibration at Γ is imaginary, at 33i cm⁻¹, so in r²SCAN+rVV10 the crystal would distort, unless zero-point motion or heat holds it. The response to a strain is given only at a minimum. That vibration's kinetic energy is 58% Au and 33% In. Moving the atoms along the vibration at 33i cm⁻¹ would lower the space group to Cm or C2, or further, depending on how its components are combined.", "Its numbers would have been too unsure to count in any case. In r²SCAN+rVV10 the least direct gap is only 0.13 eV, under our limit of 0.3 eV, below which the response to a field may not be converged."]}, "run_times": {"this_property": ["r²SCAN+rVV10 finite-difference Γ-point phonons with their ground state, 2 runs (8 atoms): 79 s (200 k-points) and 9.1 min (864 k-points) on 16 vCPUs (Intel Xeon).", "r²SCAN DFPT permittivity and Born charges with their ground state (8 atoms, 200 k-points, 600-point k-mesh for the density and further k-points of its own for the field's response): 97 s on 16 vCPUs (Intel Xeon).", "Together these used 3.2 vCPU-hours."]}}